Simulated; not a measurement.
{"formula": "Mo2Se3S", "space_group": "P3m1", "property": "point defect", "of": {"defect": "S on Mo's site", "site": ["Mo", "1a", 0, 0, 0]}, "method": {"name": "HSE06 supercell at one k-point, with the atoms held where r²SCAN+rVV10 left them after a search in PBEsol, and corrected for its size", "program": "VASP 6.6.1, with our DFT code for the band gap and the permittivities, and pydefect 0.10.1 for the correction", "known_error": "This sort of defect wasn't checked systematically, but donors' levels deeper than 0.1 eV were 0.3 eV from measured ones on average, and anion vacancies' 0.5 eV."}, "notes": ["Charges from +2 to −2 were calculated, in a supercell of 54 atoms whose images lie 9.8 Å apart. There, at one mean-value k-point, away from Γ, VASP relaxed 17 defect structures with PBEsol, and then, with r²SCAN+rVV10, the best at each charge that the defect held. A relaxation stops, often at its first step in the second functional, once it is predicted to gain under 4 meV more in the first or 8 meV in the second, and that gain is counted. One that runs out of steps may have up to 50 meV left. The size correction (after Kumagai and Oba) uses a static permittivity of 6.6 to 16.1 by axis. Of two sites it is on the one that is lowest at a charge of +2, by 0.71 eV in PBEsol. Its other charges were started only there, and on another site its levels may differ.", "Only the nearest neighbours are listed, so longer bonds may be left out."], "caution": "Some of these results are doubtful; see the notes after them.", "structure": {"cell": {"a": 3.271, "c": 12.923}, "sites": [["Mo", "1a", 0, 0, 0], ["Mo", "1b", "1/3", "2/3", 0.4902], ["Se", "1a", 0, 0, 0.361], ["Se", "1a", 0, 0, 0.6193], ["Se", "1b", "1/3", "2/3", 0.8699], ["S", "1b", "1/3", "2/3", 0.117]], "relaxed_in": "r²SCAN+rVV10", "starting_structure": "a calculated one from the Open Quantum Materials Database"}, "values": {"host_band_gap_eV": 1.22, "stable_charges": [0, -1], "further_charges_may_be_stable": true, "transition_levels": [{"charges": "0/-1", "above_valence_band_eV": 0.75, "below_conduction_band_eV": 0.47}]}, "ground_state": {"method": "r²SCAN+rVV10", "program": "our DFT code", "energy_above_hull_meV_per_atom": 7, "magnetic_order": "none"}, "notes_on_the_results": {"notes": ["VASP then ran HSE06 on four of the defect's structures and on the perfect cell, with the atoms held. Those are the states that were stable in r²SCAN or might become so, and the hybrid hasn't tested any other charge. The valence-band top is the perfect cell's highest level, moved by r²SCAN's step from its k-point to the true top, and the gap of 1.2 eV is HSE06's by our DFT code.", "As the Fermi level rises through the gap, the defect's charge seems to go from 0 to −1. (0/−1) lies 0.75 eV above the valence-band top and 0.47 eV below the conduction-band bottom. No positive state was found to be stable in the gap (though the crossing (+1/0) lies only 0.07 eV inside the valence band).", "Counting from the valence-band top, the study from r²SCAN+rVV10's energies, in the same gap, has (0/−1) at 0.71 eV.", "At a charge of 0, it has 2 S at 2.32 Å, 2 Se at 2.44 Å and 2 Mo at 2.62 Å, where Mo had 3 S at 2.42 Å and 3 Se at 2.53 Å, and lies 0.9 Å off the site. At a charge of −1, with one unpaired electron and 67% of the atoms' spin on two Mo, it has 2 S at 2.32 Å, 2 Se at 2.45 Å and 2 Mo at 2.62 Å, where Mo had 3 S at 2.42 Å and 3 Se at 2.53 Å, and lies 0.9 Å off the site.", "The study in r²SCAN has these doubts, which the hybrid hasn't tested. A separate search, for the crystal's doping limits, found this defect lower, with a formation energy at the valence-band top of 3.32 eV at a charge of +1, though perhaps on another site. So a stable charge or a level may be missing or wrong here.", "The remaining notes are on the crystal's structure and ground state.", "At its size, the gap in r²SCAN+rVV10 is typically 20 to 40% too narrow, by our tests, and can be under half the real one."]}, "run_times": {"this_property": ["Our DFT code, r²SCAN single point, 2 runs (6 atoms): 4 s (98 k-points) and 7 s (432 k-points) on 4 vCPUs (AMD EPYC).", "Our DFT code, r²SCAN single point with band energies, 3 runs (6 atoms, 225 k-points): from 5 s (bands at 12 k-points) to 13 s (bands at 123 k-points) on 4 vCPUs (AMD EPYC), summing to 27 s.", "Our DFT code, HSE06 single point with band energies (6 atoms, 144 k-points, bands at 2 k-points): 42 s on 16 vCPUs (AMD EPYC).", "Our DFT code, HSE06 single point (6 atoms, 144 k-points): 31 s on 16 vCPUs (AMD EPYC).", "Our DFT code, r²SCAN DFPT Γ-point phonons, permittivity and Born charges with their ground state (6 atoms, 225 k-points, 225-point k-mesh for the density and further k-points of its own for the field's response): 28 s on 16 vCPUs (AMD EPYC).", "pydefect, finite-size charge corrections, 17 runs: 2 to 3 s each on 4 vCPUs (AMD EPYC), summing to 42 s.", "Its runs, timed or not, include those on the perfect crystal, and the semilocal search for the defect's structures."]}}